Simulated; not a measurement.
{"formula": "CuAg2Au6", "space_group": "C2/m", "property": "plasma frequency and Fermi velocity", "method": {"name": "r²SCAN", "program": "The DFT code and BoltzTraP2 26.3.1", "known_error": "In our tests on 28 metals, its plasma frequencies missed the measured ones by 13% in the median and were mostly too high, most of all in the magnets Fe and FeSn, at 1.7 and 2.6 times the measured."}, "notes": ["BoltzTraP2 interpolated the bands from 8010 irreducible k-points. The sums over the Fermi surface are at 300 K, without spin–orbit coupling. The plasma frequency is Drude's, unscreened. All electrons are taken to have one mean free path λ, which isn't calculated. Correlations that make electrons heavier are left out."], "structure": {"cell": {"a": 9.095, "b": 4.099, "c": 8.623, "beta": 109.24}, "sites": [["Cu", "2a", 0, 0, 0], ["Ag", "4i", 0.333, 0, 0.4458], ["Au", "4i", 0.0041, 0, 0.6734], ["Au", "4i", 0.3259, 0, 0.1087], ["Au", "4i", 0.3444, 0, 0.7863]], "relaxed_in": "r²SCAN", "starting_structure": "a calculated one from the Alexandria database"}, "values": {"plasma_frequency_eV": 7.61, "rms_fermi_velocity_1e5_m_per_s": 11.9, "resistivity_times_mean_free_path_1e-16_ohm_m2": 10.4, "lowest_plasma_frequency_eV": 6.79, "highest_plasma_frequency_eV": 8.03, "resistivity_times_mean_free_path_along_best_axis_1e-16_ohm_m2": 9.41, "resistivity_times_mean_free_path_along_worst_axis_1e-16_ohm_m2": 12.4}, "ground_state": {"method": "r²SCAN", "program": "dft", "energy_above_hull_meV_per_atom": 18, "magnetic_order": "none"}, "notes_on_the_results": {"notes": ["The plasma frequency is 8.03 eV at 6° from a, 7.94 along b and 6.79 at 6° from the normal to the ab plane, with a root mean square of 7.61. On their own k-mesh, these sums have 0.27 states per eV and atom at the Fermi level.", "The resistivity times λ is 9.41 × 10⁻¹⁶ Ω m² at 3° from a, 9.70 along b and 12.4 at 3° from the normal to the ab plane, with a harmonic mean of 10.4."]}, "run_times": {"this_property": ["r²SCAN single point with band energies, 20 runs (9 atoms, 300 k-points): from 10 s (bands at 148 k-points) to 32 s (bands at 890 k-points) on 16 vCPUs (AMD EPYC), summing to 7.5 min.", "BoltzTraP2, band interpolation and Boltzmann transport, 4 runs (9 atoms, 5 bands): from 10 s (404 irreducible k-points) to 44 s (2,886 irreducible k-points) on 4 vCPUs (Intel Xeon), summing to 79 s.", "BoltzTraP2, band interpolation and Boltzmann transport (9 atoms, 5 bands, 8,010 irreducible k-points): 2.5 min on 32 vCPUs (AMD EPYC).", "Together these used 3.4 vCPU-hours."]}}